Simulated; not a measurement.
{"formula": "Pd3Au2Sn2", "space_group": "C2/m", "property": "relaxed structure and formation energy", "method": {"name": "r²SCAN", "program": "dft", "known_error": "On alloys and other crystals with few anions or none in our tests, it missed measured formation enthalpies by 0.05 eV per atom and volumes by 1.5% on average. Its competing phases and elements may have used any of our builds. Put on one zero, their energies agreed within 0.13 meV per atom in nine of ten, but about one magnetic run in fifty ended in another state."}, "notes": ["A learned potential took the relaxation's first steps, and DFT finished it. No distortion of lower symmetry was looked for, except any that an order of spins or orbitals brings, so the crystal may be unstable against one.", "The values with spin–orbit coupling rest on a further run, with no atom moved. All the others leave it out.", "The hull is built from a list of measured and predicted phases of these elements, in the same method. Most of those were relaxed by a learned potential and then loosely by DFT, which in a few left the potential's cell as it was.", "In our tests the cohesive energies of 22 transition metals missed by 0.4 eV per atom on average, and a compound carries its elements' errors in proportion.", "The states at the Fermi level are averaged over about 0.1 eV.", "A label such as Pd1 counts that element's sites, in the structure's order.", "The formation energy is relative to fcc Pd (ferromagnetic in r²SCAN, unlike the real metal; the moments lower that metal by about 10 meV per Pd atom), fcc Au and grey Sn.", "Our list of phases has no other structure of this formula, so none was compared.", "r²SCAN puts grey tin, the reference for Sn, about 0.1 eV per atom too far below white tin, the metal (against the real difference in Mehl et al., arXiv:2010.07168). So a metal's formation energy can be about 0.1 eV too high for each Sn atom, as our fit to measured intermetallics also finds, with a wide scatter. That changes its energy above the hull only where elemental Sn is a competing phase."], "values": {"formation_energy_eV_per_atom": -0.304, "energy_above_hull_meV_per_atom": 67, "cohesive_energy_eV_per_atom": 3.97, "band_gap_eV": 0.0, "states_at_fermi_level_per_eV_per_atom": 0.35, "unenhanced_sommerfeld_coefficient_mJ_per_K2_per_mol_of_atoms": 0.83, "density_g_per_cm3": 12.87, "volume_Å3_per_atom": 17.52, "magnetic_order": "none", "formation_energy_with_spin_orbit_eV_per_atom": -0.3, "band_gap_with_spin_orbit_eV": 0.0, "states_at_fermi_level_with_spin_orbit_per_eV_per_atom": 0.35, "dimensions_of_bonding": 3, "is_polar": false, "nearest_neighbours_Å": {"Pd–Sn": 2.71, "Au–Au": 2.87}, "neighbours": {"Pd1": "4 Sn at 2.80 Å, 6 Pd (2 at 2.87 and 4 at 2.92 Å) and 2 Au at 2.87 Å [cuboctahedron]", "Pd2": "4 Sn (2 at 2.71, 1 at 2.75 and 1 at 2.84 Å), 5 Pd (1 at 2.87, 2 at 2.92 and 2 at 3.08 Å) and 3 Au (2 at 2.89 and 1 at 2.93 Å) [cuboctahedron]", "Au": "3 Au (1 at 2.87 and 2 at 2.96 Å), 4 Pd (1 at 2.87, 2 at 2.89 and 1 at 2.93 Å) and 5 Sn (2 at 2.95, 1 at 2.96 and 2 at 3.22 Å) [cuboctahedron]", "Sn": "6 Pd at 2.71 to 2.84 Å and 5 Au (2 at 2.95, 1 at 2.96 and 2 at 3.22 Å)"}, "shortest_distances_of_other_pairs_Å": {"Sn–Sn": 3.57}, "lowest_mixture_of_other_formulas": [{"formula": "Pd5Sn3", "space_group": "C2/c", "share_of_atoms": 0.571, "formation_energy_eV_per_atom": -0.523, "structure_is_by_analogy": true}, {"formula": "Au", "share_of_atoms": 0.286}, {"formula": "PdSn", "space_group": "Pnma", "share_of_atoms": 0.143, "formation_energy_eV_per_atom": -0.503, "structure_is_from": "the Materials Project"}], "energy_above_that_mixture_meV_per_atom": 67}, "structure": {"cell": {"a": 8.898, "b": 4.14, "c": 6.762, "beta": 100.1}, "sites": [["Pd", "2a", 0, 0, 0], ["Pd", "4i", 0.279, 0, 0.8427], ["Au", "4i", 0.1378, 0, 0.4172], ["Sn", "4i", 0.4188, 0, 0.2395]], "relaxed_in": "r²SCAN", "before_relaxation": {"source": "a calculated one from the Alexandria database", "space_group": "C2/m", "cell": {"a": 9.271, "b": 4.08, "c": 6.752, "beta": 99.41}, "sites": [["Pd", "2a", 0, 0, 0], ["Pd", "4i", 0.2776, 0, 0.8462], ["Au", "4i", 0.1373, 0, 0.4181], ["Sn", "4i", 0.4202, 0, 0.2445]]}}, "notes_on_the_results": {"notes": ["No lower state came from starting with parallel spins."]}, "run_times": {"relaxation_and_ground_state": ["The learned potential PET-MAD, first guess at the structure, which DFT may not use (7 atoms): 10 s on 4 vCPUs (Intel Xeon).", "r²SCAN single point, 4 runs (7 atoms): from 10 s (288 k-points, light settings) to 20 s (288 k-points, spin-polarised, light settings) on 4 vCPUs (AMD EPYC), summing to 61 s.", "r²SCAN single point (7 atoms, 768 k-points): 13 s on 16 vCPUs (AMD EPYC).", "r²SCAN relaxation, 2 runs (7 atoms): 21 s (300 k-points, 7 steps) and 28 s (768 k-points, 8 steps) on 16 vCPUs (AMD EPYC).", "r²SCAN single point with band energies (7 atoms, 400 k-points, bands at 482 k-points): 9 s on 16 vCPUs (AMD EPYC).", "r²SCAN single point with density of states (7 atoms, 192 k-points, 1,536-point k-mesh for the density of states): 8 s on 16 vCPUs (AMD EPYC).", "r²SCAN+SOC single point with density of states (7 atoms, 192 k-points, 1,536-point k-mesh for the density of states): 36 s on 16 vCPUs (AMD EPYC).", "Together these used 35 vCPU-minutes."]}}